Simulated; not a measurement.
{"formula": "CdGeAs2", "space_group": "I-42d", "property": "an insulator's gap by GW with its levels iterated, and r²SCAN's screening held", "method": {"name": "evGW₀, starting from the crystal as relaxed in r²SCAN+rVV10", "program": "VASP 6.6.1; our DFT code", "as_run": ["evGW₀, by VASP on top of our DFT code's G₀W₀, on the structure that r²SCAN+rVV10 relaxed in our DFT code, without spin–orbit coupling or phonons. The levels in G are iterated, while the orbitals and the screening stay r²SCAN's."], "by_quantity": ["band gap, least direct gap: evGW₀"], "in_general": "The quasiparticle levels are put back into the Green's function until they reproduce themselves, while the orbitals and the screening stay r²SCAN's. That suits s and p semiconductors, and fails where r²SCAN's bands are poor. Spin–orbit coupling and phonons are left out. On nine simple solids it missed measured gaps, with phonons' effect removed, by 0.1 eV on average and 0.4 at worst. Our DFT code calculates the first step and VASP the further cycles. Our own scripts extrapolate the first step in plane waves and k-points, add the cycles' change, and interpolate onto denser bands."}, "notes": ["evGW₀, by VASP on top of our DFT code's G₀W₀, on the structure that r²SCAN+rVV10 relaxed in our DFT code, without spin–orbit coupling or phonons. The levels in G are iterated, while the orbitals and the screening stay r²SCAN's."], "caution": "Some of these results are doubtful; see the notes after them.", "structure": {"cell": {"a": 5.956, "c": 11.243}, "sites": [["Cd", "4a", 0, 0, 0], ["Ge", "4b", 0, 0, 0.5], ["As", "8d", 0.2784, 0.25, 0.125]], "relaxed_in": "r²SCAN+rVV10", "starting_structure": "a calculated one from the Materials Project"}, "values": {"band_gap_by_evGW₀_in_eV": 0.47, "least_direct_gap_by_evGW₀_in_eV": 0.47}, "notes_on_the_results": {"notes": ["Band gap by evGW₀: 0.47 eV, direct, at Γ.", "Between the two edge states r²SCAN gives a gap of 0.18 eV, one step of GW from it gives 0.42 and evGW₀ gives 0.47.", "One step keeps only the share Z of the correction, 0.73 at the top and 0.74 at the bottom, and iterating the levels restores part of the rest.", "Convergence: the first step is our DFT code's, extrapolated in its k-mesh and basis, with a remainder that is fitted to higher cutoffs in small cells. What the cycles add to it is VASP's, on 16 k-points with the screening cut off at 100 eV. The numerical error is about ±0.08 eV, its largest part from the first step's extrapolations.", "So narrow a gap in r²SCAN screens too strongly, which these cycles don't mend."], "on_the_method": {"caveats": ["So narrow a gap in r²SCAN screens too strongly, which these cycles don't mend.", "The numerical error is about ±0.08 eV, its largest part from the first step's extrapolations."], "uncertainty_of_the_calculation": {"band gap": "0.08 eV"}}}, "run_times": {"this_calculation": ["Our DFT code, G₀W₀@r²SCAN quasiparticle energies with their ground state, 5 runs (8 atoms): from 34 s (4 k-points, 517 bands, 100 eV screening cutoff) to 13 min (4 k-points, 1,963 bands, 260 eV screening cutoff) on 4 vCPUs (AMD EPYC), summing to 22 min.", "Our DFT code, G₀W₀@r²SCAN quasiparticle energies with their ground state (8 atoms, 75 k-points, 517 bands, 100 eV screening cutoff): 12 min on 16 vCPUs (Intel Xeon).", "Our DFT code, r²SCAN+rVV10 single point with band energies, 2 runs (8 atoms, 147 k-points): 14 s (bands at 11 k-points) and 28 s (bands at 1 k-point) on 4 vCPUs (AMD EPYC)."]}}